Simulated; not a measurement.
{"formula": "PrN", "space_group": "Fm-3m", "property": "refractive index and optical absorption", "method": {"name": "r²SCAN by independent particles, moved to HSE06's gap, without excitons, local fields, phonons or spin–orbit coupling", "program": "our DFT code"}, "notes": ["The remaining notes are on the crystal's structure and ground state.", "Pr is calculated as trivalent, with its 4f electrons held in the core, so their moment and levels are left out. Its PAW file is pslibrary's, regenerated with an added f projector that was set by agreement with VASP."], "caution": "Some of these results are doubtful; see the notes after them.", "values": {"refractive_index_at_589_nm": null, "onset_of_direct_absorption_at_1_per_μm_eV": null}, "structure": {"cell": {"a": 5.216}, "sites": [["Pr", "4a", 0, 0, 0], ["N", "4b", 0.5, 0.5, 0.5]], "relaxed_in": "r²SCAN", "starting_structure": "a measured one from the Crystallography Open Database"}, "ground_state": {"method": "r²SCAN", "program": "our DFT code", "energy_above_hull_meV_per_atom": 0, "magnetic_order_without_4f_moments": "none"}, "notes_on_the_results": {"notes": ["The unshifted direct gap is under 0.15 eV. The dipoles grow as one over that gap, and a shift doesn't shrink them, so the absorption near the edge can be far too high. So none of the figures in these notes is given as a value.", "Optical spectrum by independent particles, in our DFT code with r²SCAN, without excitons, local fields, phonons or spin–orbit coupling. Every transition is moved up by 0.48 eV, which makes the least direct gap 0.63 eV, as in HSE06. The band gap in HSE06 is 0.54 eV, and without phonons nothing is absorbed between the two.", "The transition across r²SCAN's least direct gap, at X, is allowed: its Kane energy 2|p|²/m is 2.28 eV, as a mean over polarisations. That is summed over the 2 transitions within about 0.03 eV of the lowest.", "Averaged over polarisations, absorption reaches 1 per μm (10⁴ cm⁻¹) at 0.63 eV, which is 0.09 eV above the band gap of 0.54 eV, and 10 per μm at 0.68 eV. At 589 nm (2.10 eV) it is 24 per μm.", "Up to 8 eV, the mean ε₂ has a peak of 14 at 0.8 eV.", "With the ions held, the mean permittivity is 15.79 in the static limit, for a long-wave index of 3.97. At 589 nm the refractive index is 2.64. That photon's energy lies above the direct gap, so the index there is the real part of a complex one, and can change fast with the wavelength. The index doesn't rise from 656 nm to 486, where it is 2.71 and 2.55, so it has no Abbe number.", "Sunlight (AM1.5G) offers 65.1 mA/cm² above the band gap of 0.54 eV, of which a film 500 nm thick on a mirror, with no reflection at its front, absorbs 61.3 by direct transitions. With only the radiative loss of a perfect absorber with that gap, the film's efficiency would be 15.8%.", "The shift exceeds the gap that it corrects, so the strength of the absorption near the edge is uncertain. The 4f electrons of Pr are held in the core, so every transition from or to them is missing.", "The remaining notes are on the crystal's structure and ground state.", "In r²SCAN, a gap as narrow as this crystal's is often half the real one, or less."], "on_the_method": {"known_error": "Our tests don't cover a spectrum that fails its checks."}}, "run_times": {"this_property": ["Our DFT code, HSE06 single point (2 atoms, 432 k-points): 5 s on 16 vCPUs (AMD EPYC).", "Our DFT code, HSE06 single point with band energies (2 atoms, 432 k-points, bands at 4 k-points): 29 s on 16 vCPUs (AMD EPYC).", "Our DFT code, r²SCAN single point with independent-particle optics, 2 runs (2 atoms, 12×12×12 k-mesh): 3 s (1 k-point for the optics, 9 empty bands) and 8 s (13 empty bands) on 4 vCPUs (AMD EPYC).", "Together these used 9.8 vCPU-minutes."]}}